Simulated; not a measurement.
{"material": "amorphous SiO₂/largely crystalline HfO₂ with an oxide layer of 75% Nb and 25% Th", "family": "dipole layers between amorphous silica and largely crystalline hafnia", "design": {"dopant": "Nb", "codopant": "Th", "share": 25}, "added_cations_1e14_per_cm2": {"Nb": 5.44, "Th": 1.81}, "method": "Learned potentials made this structure. NEP89 quenched the two films, and PET-MAD relaxed them, and then, with every mass set to 25 u, melted the middle of the stack at 5000 K, held it at 3200 K for 4.5 ps, cooled it to 1400 K in 9 ps and then to 100 K, and relaxed it. r²SCAN at 500 eV (PAW, Γ point, dipole correction) then relaxed it for up to 12 steps, towards 0.12 eV/Å. Atoms tagged 0 stayed where the potentials put them, and those tagged 2 moved as one body. The undoped stacks' and crystalline oxides' values were calculated beforehand in the DFT code, with the same PAW files. A threshold shift is the vacuum step of a blank, which is the same stack with a layer of HfO₂, less this stack's.", "check_against_measurements": "This method missed its check: for six elements, differences between mean shifts were 0.32 V off, where 0.25 was allowed and predicting no change gives 0.44. That supports a large change's direction, and not its size. The other quantities are unchecked. No measured shift was compared for Nb. No measured shift was compared for Th.", "limits": "There is no silicon channel, gate metal or fixed charge, and the layer was put at the interface by hand. The potentials have no explicit long-range electrostatics. PET-MAD's energies favour large dipoles more than r²SCAN's do, so it probably exaggerates differences between layers. The slab's free faces can set its gap. The melt's height is fixed by an assumed volume for each oxide, which the added thickness mostly repeats.", "note": "This is one small glass. Its step scatters from glass to glass by 0.6 to 1.2 V, depending on the layer, so only the mean of many is a prediction. A state's shares are as the DFT code divides it among the atoms, and another division would give other shares.", "zero_of_the_shifts": "The blank only adds HfO₂ to HfO₂, which should shift nothing, yet its vacuum step lies 0.26 ± 0.05 V from that of the stack with no layer, for an unknown cause. So the zero of these shifts is unsure by about that much, and those from the blank were mostly more negative than the measured ones. This layer's mean shift is negative from the blank and positive from the stack with no layer, so the calculation doesn't show which way it moves a threshold.", "threshold_shift_of_all_cells_V": {"mean": -0.131, "standard_error": 0.058, "cells": 126, "mean_from_the_stack_with_no_layer": 0.15}, "r2SCAN": {"vacuum_step_hafnia_less_silica_eV": -1.685, "slab_gap_eV": 3.463, "highest_filled_state_shares": {"O": 0.95, "Si": 0.0, "Hf": 0.02, "Nb": 0.02, "Th": 0.01}, "lowest_empty_state_shares": {"O": 0.29, "Si": 0.01, "Hf": 0.02, "Nb": 0.68, "Th": 0.01}, "threshold_shift_V": 0.889, "largest_force_left_eV_per_angstrom": 0.077, "dopants": {"Nb": {"effective_coordination_number": 4.59, "oxygen_bond_angstrom": 1.914, "share_of_its_oxygens_on_Si": 0.21, "share_of_its_oxygens_on_Hf": 0.38}, "Th": {"effective_coordination_number": 5.47, "oxygen_bond_angstrom": 2.343, "share_of_its_oxygens_on_Si": 0.17, "share_of_its_oxygens_on_Hf": 0.33}}, "Si_O_Si_bridges": 45, "oxygens_on_one_Si": 6, "O_O_bonds": 0}, "structure_from_the_learned_potentials": {"cell_angstrom": [10.5, 10.5, 30.0], "elements": "O Si O O Si O O O Si O O O Si Si O O Si O O Si Si Si O O O O O O O Si Si O O Si O Si Si O Si O O O O O O O Si O O Si O Si O Si O Si O O O Si O O O Si O O Si Si O O O O O O Hf O O Hf O Hf O Hf O O Hf O O O O O O Hf O O Hf Hf O O Hf O Hf O O O O O O Hf Hf Hf O Hf O Hf Hf O Hf O O O O Hf O O O Hf Hf O O Hf O O O Hf O O Hf O O O Hf O O O O Nb Th O O O Nb Nb Nb O O O O O O O O Nb O O Th O O Nb O O O", "tags": "111010011110011110000000011011011100110100001000111110100110100100001011222122221211212122112121111122112111112221121122112212211222121112221221111111111111111111111111111", "positions_angstrom": [[0.278, 8.472, 12.59], [9.564, 9.512, 12.207], [5.993, 6.195, 9.231], [5.727, 4.44, 7.477], [4.267, 7.305, 12.096], [9.86, 3.636, 6.077], [4.069, 10.345, 7.816], [7.448, 7.928, 10.587], [1.993, 0.789, 10.952], [6.799, 3.804, 9.796], [8.147, 8.999, 12.858], [3.89, 1.062, 5.473], [5.192, 7.603, 6.261], [6.021, 1.124, 11.149], [0.921, 4.732, 10.353], [3.197, 5.738, 9.228], [1.594, 5.967, 9.478], [2.062, 2.992, 5.826], [9.553, 6.292, 6.235], [6.739, 4.906, 8.635], [4.602, 10.347, 6.27], [10.162, 10.208, 6.703], [0.714, 2.523, 8.013], [4.682, 3.587, 5.389], [3.867, 2.398, 7.732], [6.147, 10.062, 11.492], [1.762, 9.713, 10.822], [0.279, 1.008, 5.906], [8.882, 2.227, 9.228], [8.477, 8.645, 9.538], [3.622, 2.554, 6.112], [1.386, 7.236, 10.466], [4.976, 1.789, 12.178], [6.848, 8.675, 11.909], [6.201, 0.14, 6.438], [4.479, 6.776, 9.105], [1.599, 8.332, 11.62], [0.634, 1.511, 10.431], [4.22, 1.172, 8.758], [3.12, 1.218, 9.911], [7.399, 4.626, 5.501], [4.439, 8.884, 5.563], [8.222, 4.952, 7.948], [5.248, 6.187, 5.467], [5.612, 1.265, 9.574], [1.017, 6.368, 7.943], [5.783, 4.693, 5.884], [9.318, 7.638, 8.571], [10.297, 5.688, 12.623], [10.454, 4.388, 11.69], [4.397, 0.81, 14.579], [3.812, 1.639, 13.29], [9.984, 0.467, 12.744], [8.778, 4.847, 6.402], [5.709, 7.81, 12.672], [7.301, 9.563, 6.941], [8.658, 9.953, 6.162], [0.296, 3.12, 12.688], [2.914, 8.094, 12.546], [10.303, 7.266, 7.327], [7.441, 1.864, 11.378], [10.142, 0.188, 8.257], [4.367, 7.405, 7.632], [8.057, 2.987, 10.388], [7.586, 9.566, 8.543], [0.325, 8.695, 6.673], [10.347, 1.604, 9.025], [0.586, 2.57, 6.398], [8.984, 4.061, 11.103], [6.732, 8.081, 6.538], [9.391, 9.516, 10.578], [4.348, 7.62, 10.486], [8.758, 9.538, 22.596], [5.258, 6.816, 22.796], [1.759, 8.29, 24.181], [5.408, 7.856, 19.438], [3.5, 1.894, 24.605], [0.005, 0.453, 23.075], [5.251, 4.286, 22.599], [0.005, 5.702, 23.082], [9.127, 3.107, 18.696], [5.26, 8.289, 24.186], [3.549, 5.486, 21.006], [3.119, 9.494, 16.382], [7.006, 0.452, 23.082], [1.942, 7.877, 18.86], [7.004, 1.891, 24.61], [5.282, 2.533, 18.939], [0.008, 9.585, 24.549], [1.756, 6.815, 22.794], [8.858, 5.794, 19.119], [8.866, 4.225, 20.447], [1.755, 1.566, 22.789], [10.489, 0.235, 20.863], [8.752, 3.038, 24.186], [1.682, 9.296, 20.39], [3.449, 0.296, 20.885], [5.953, 9.181, 15.947], [0.022, 1.642, 19.219], [1.319, 0.882, 14.903], [1.753, 3.037, 24.183], [7.011, 9.585, 24.559], [7.949, 5.136, 14.73], [8.727, 0.552, 18.824], [3.508, 7.146, 24.605], [4.694, 10.374, 18.621], [3.26, 1.407, 17.091], [5.33, 4.012, 20.44], [7.243, 2.18, 18.414], [3.609, 6.76, 19.47], [0.005, 1.891, 24.606], [3.506, 5.702, 23.08], [8.757, 6.816, 22.794], [3.504, 1.541, 19.1], [1.841, 4.079, 20.543], [8.755, 1.568, 22.793], [0.301, 6.567, 19.046], [10.374, 8.243, 20.262], [3.51, 9.588, 24.557], [0.009, 7.143, 24.61], [0.052, 2.973, 20.779], [8.754, 9.616, 20.345], [5.263, 9.536, 22.6], [5.256, 1.564, 22.796], [7.001, 5.541, 20.91], [8.759, 8.289, 24.183], [7.005, 5.701, 23.084], [0.174, 5.522, 20.862], [7.005, 3.662, 17.074], [3.505, 0.452, 23.079], [6.996, 4.334, 24.56], [1.762, 9.537, 22.596], [7.188, 3.03, 20.38], [5.252, 3.04, 24.185], [6.924, 10.371, 20.893], [2.629, 4.073, 16.2], [5.068, 9.556, 20.431], [8.747, 4.288, 22.602], [7.01, 7.142, 24.611], [1.753, 4.286, 22.6], [6.992, 6.645, 19.072], [10.498, 4.334, 24.556], [3.501, 4.337, 24.557], [3.545, 2.973, 20.676], [9.089, 7.96, 15.444], [10.371, 1.764, 14.124], [10.075, 6.137, 14.738], [1.918, 5.964, 14.522], [0.203, 5.524, 17.138], [1.742, 2.894, 18.85], [3.386, 4.94, 14.324], [6.687, 5.123, 16.023], [4.824, 0.039, 16.349], [0.456, 1.814, 17.171], [2.005, 5.408, 19.001], [4.915, 5.324, 15.368], [7.991, 8.45, 18.899], [5.199, 5.392, 18.949], [9.009, 1.07, 15.15], [7.018, 6.592, 17.063], [3.412, 8.25, 20.841], [1.032, 3.763, 16.924], [1.698, 0.221, 18.89], [0.062, 3.569, 15.303], [8.311, 9.651, 16.496], [4.061, 5.802, 12.71], [3.384, 3.15, 13.744], [1.641, 0.147, 16.695], [0.132, 9.608, 16.961], [2.505, 1.087, 12.466], [6.544, 0.91, 16.983]]}, "structure_after_r2SCAN": {"cell_angstrom": [10.5, 10.5, 30.0], "elements": "O Si O O Si O O O Si O O O Si Si O O Si O O Si Si Si O O O O O O O Si Si O O Si O Si Si O Si O O O O O O O Si O O Si O Si O Si O Si O O O Si O O O Si O O Si Si O O O O O O Hf O O Hf O Hf O Hf O O Hf O O O O O O Hf O O Hf Hf O O Hf O Hf O O O O O O Hf Hf Hf O Hf O Hf Hf O Hf O O O O Hf O O O Hf Hf O O Hf O O O Hf O O Hf O O O Hf O O O O Nb Th O O O Nb Nb Nb O O O O O O O O Nb O O Th O O Nb O O O", "tags": "111010011110011110000000011011011100110100001000111110100110100100001011222122221211212122112121111122112111112221121122112212211222121112221221111111111111111111111111111", "positions_angstrom": [[0.304, 8.535, 12.576], [9.591, 9.611, 12.177], [5.992, 6.188, 9.247], [5.727, 4.44, 7.477], [4.297, 7.419, 11.989], [9.86, 3.636, 6.077], [4.069, 10.345, 7.816], [7.461, 7.964, 10.586], [1.987, 0.836, 10.92], [6.778, 3.782, 9.771], [8.173, 9.085, 12.816], [3.89, 1.062, 5.473], [5.192, 7.603, 6.261], [6.036, 1.178, 11.102], [0.904, 4.759, 10.237], [3.212, 5.748, 9.25], [1.613, 6.003, 9.45], [2.062, 2.992, 5.826], [9.553, 6.292, 6.235], [6.739, 4.906, 8.635], [4.602, 10.347, 6.27], [10.162, 10.208, 6.703], [0.714, 2.523, 8.013], [4.682, 3.587, 5.389], [3.867, 2.398, 7.732], [6.136, 10.128, 11.503], [1.729, 9.767, 10.773], [0.279, 1.008, 5.906], [8.882, 2.236, 9.196], [8.492, 8.661, 9.531], [3.622, 2.554, 6.112], [1.418, 7.269, 10.454], [4.976, 1.949, 12.027], [6.864, 8.746, 11.884], [6.201, 0.14, 6.438], [4.479, 6.776, 9.105], [1.628, 8.393, 11.574], [0.62, 1.544, 10.427], [4.22, 1.172, 8.758], [3.112, 1.245, 9.884], [7.399, 4.626, 5.501], [4.439, 8.884, 5.563], [8.222, 4.952, 7.948], [5.248, 6.187, 5.467], [5.635, 1.253, 9.525], [1.017, 6.368, 7.943], [5.783, 4.693, 5.884], [9.318, 7.638, 8.571], [10.303, 5.831, 12.427], [10.433, 4.506, 11.554], [4.444, 1.099, 14.432], [3.811, 1.854, 13.141], [10.029, 0.544, 12.73], [8.778, 4.847, 6.402], [5.724, 7.877, 12.636], [7.301, 9.563, 6.941], [8.658, 9.953, 6.162], [0.341, 3.243, 12.515], [2.969, 8.233, 12.473], [10.303, 7.266, 7.327], [7.478, 1.873, 11.35], [10.142, 0.188, 8.257], [4.367, 7.405, 7.632], [8.059, 3.003, 10.348], [7.586, 9.566, 8.543], [0.325, 8.695, 6.673], [10.347, 1.604, 9.025], [0.586, 2.57, 6.398], [8.955, 4.123, 11.032], [6.732, 8.081, 6.538], [9.413, 9.552, 10.555], [4.372, 7.752, 10.391], [8.826, 10.201, 22.278], [5.326, 7.478, 22.477], [1.827, 8.952, 23.863], [5.493, 8.457, 19.176], [3.568, 2.556, 24.287], [0.073, 1.116, 22.757], [5.319, 4.949, 22.28], [0.073, 6.365, 22.764], [9.227, 3.722, 18.392], [5.328, 8.951, 23.867], [3.621, 6.128, 20.695], [3.178, 9.911, 16.314], [7.074, 1.114, 22.764], [2.01, 8.503, 18.589], [7.072, 2.554, 24.292], [5.362, 3.121, 18.649], [0.076, 10.247, 24.23], [1.824, 7.478, 22.475], [8.928, 6.43, 18.785], [8.944, 4.866, 20.119], [1.823, 2.228, 22.471], [10.54, 0.856, 20.584], [8.82, 3.701, 23.868], [1.732, 9.893, 20.122], [3.548, 0.937, 20.602], [6.036, 9.613, 15.845], [0.078, 2.247, 18.962], [1.368, 1.193, 14.748], [1.821, 3.7, 23.864], [7.079, 10.248, 24.24], [8.035, 5.719, 14.423], [8.794, 1.16, 18.558], [3.576, 7.808, 24.287], [4.746, 10.951, 18.366], [3.309, 1.895, 16.826], [5.4, 4.633, 20.122], [7.316, 2.757, 18.109], [3.68, 7.394, 19.165], [0.073, 2.553, 24.288], [3.574, 6.365, 22.762], [8.825, 7.478, 22.476], [3.572, 2.16, 18.811], [1.904, 4.724, 20.223], [8.823, 2.231, 22.474], [0.374, 7.195, 18.688], [10.424, 8.868, 19.937], [3.578, 10.25, 24.238], [0.077, 7.805, 24.291], [0.122, 3.619, 20.496], [8.815, 10.232, 20.045], [5.331, 10.198, 22.282], [5.324, 2.227, 22.478], [7.068, 6.177, 20.588], [8.827, 8.952, 23.864], [7.073, 6.363, 22.765], [0.243, 6.176, 20.529], [7.122, 4.202, 16.742], [3.573, 1.114, 22.761], [7.064, 4.996, 24.241], [1.83, 10.199, 22.277], [7.271, 3.677, 20.052], [5.32, 3.702, 23.866], [6.991, 11.002, 20.586], [2.703, 4.489, 15.989], [5.139, 10.158, 20.16], [8.815, 4.95, 22.283], [7.078, 7.804, 24.292], [1.821, 4.949, 22.281], [7.045, 7.239, 18.734], [10.566, 4.996, 24.237], [3.569, 4.999, 24.238], [3.606, 3.622, 20.356], [9.255, 8.454, 15.308], [10.398, 2.024, 13.968], [10.174, 6.652, 14.449], [1.987, 6.272, 14.226], [0.277, 6.034, 16.814], [1.794, 3.492, 18.555], [3.398, 5.153, 14.12], [6.758, 5.65, 15.686], [4.877, 0.466, 16.223], [0.503, 2.279, 16.934], [2.075, 6.046, 18.692], [4.986, 5.67, 15.018], [8.034, 9.055, 18.6], [5.258, 5.991, 18.628], [8.964, 1.516, 14.971], [7.032, 7.131, 16.738], [3.482, 8.874, 20.55], [1.048, 4.228, 16.631], [1.778, 0.834, 18.684], [0.136, 3.934, 15.031], [8.328, 10.101, 16.305], [4.058, 5.885, 12.44], [3.34, 3.358, 13.54], [1.688, 0.564, 16.555], [0.195, 10.047, 16.914], [2.522, 1.171, 12.406], [6.596, 1.412, 16.774]]}, "run_times": ["melt and quench of 2 cells with the learned potential PET-MAD, 64 runs (171 atoms): 2,318 to 5,538 s each on 4 vCPUs (AMD EPYC, Intel Xeon).", "r²SCAN relaxation, 128 runs (171 atoms): 137 to 704 s each on 16 vCPUs (AMD EPYC, Intel Xeon).", "HSE06 single point, 4 runs (171 atoms): 494 to 1,164 s each on 16 vCPUs (AMD EPYC, Intel Xeon)."]}